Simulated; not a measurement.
{"formula": "FeRh2", "space_group": "Cm", "property": "Bader charges", "method": {"name": "r²SCAN, with Bader's analysis of the density", "program": "our DFT code", "known_error": "In our tests on over 100 crystals, our DFT code's and VASP's mean charges of an element differed by 0.01 e in the median, and by about 0.3 e at most, in perchlorates, where our DFT code's match a calculation with all the electrons."}, "notes": ["Sites are numbered by element in the order of the structure's list, and are given only where an element's atoms differ by 0.05 e or more.", "A Bader charge is not an oxidation state: in a salt it's usually smaller, and in an alloy it also counts how the atoms share the space.", "Our own script averages the atoms' charges, and gives any maximum of the density on a bond between two like atoms of a non-metal or metalloid to those atoms.", "Electrons between the atoms, as in an electride, count as an atom's unless the density has a maximum there.", "The remaining notes are on the crystal's structure and ground state.", "r²SCAN puts the magnetic metals Cr, Fe and Co too low in energy beside many of their compounds, so one that has been made can seem unstable, most of all where that element is among its competing phases.", "r²SCAN can give a metal moments that are too large, or that the real one lacks, and can choose the wrong order."], "caution": "The crystal's structure or ground state is in some doubt; see the notes after the results.", "structure": {"cell": {"a": 9.697, "b": 2.696, "c": 6.333, "beta": 104.7}, "sites": [["Fe", "2a", 0, 0, 0], ["Fe", "2a", 0.3301, 0, 0.6748], ["Rh", "2a", 0.049, 0, 0.6208], ["Rh", "2a", 0.3885, 0, 0.2808], ["Rh", "2a", 0.6666, 0, 0.3402], ["Rh", "2a", 0.7249, 0, 0.9459]], "relaxed_in": "r²SCAN", "starting_structure": "a calculated one from the Alexandria database"}, "values": {"mean_charges_e": {"Fe": 0.58, "Rh": -0.29}, "charges_of_unlike_sites_e": {"Rh1": -0.31, "Rh2": -0.21, "Rh3": -0.26, "Rh4": -0.36}, "mean_basin_volumes_Å3": {"Fe": 10.6, "Rh": 14.7}}, "ground_state": {"method": "r²SCAN", "program": "our DFT code", "energy_above_hull_meV_per_atom": 73, "magnetic_order": "antiferromagnetic"}, "notes_on_the_results": {"notes": ["The remaining notes are on the crystal's structure and ground state.", "Another structure of this formula, one from Alexandria in space group Cmmm, lies 13 meV per atom below the crystal."]}, "run_times": {"this_property": ["Our DFT code, r²SCAN single point with Bader charges (12 atoms, 576 k-points, spin-polarised): 75 s on 16 vCPUs (Intel Xeon)."]}}